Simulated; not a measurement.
{"formula": "SrSbO2F", "space_group": "P2_1/m", "property": "refractive index and optical absorption", "method": {"name": "r²SCAN by independent particles, moved to HSE06's gap, without excitons, local fields, phonons or spin–orbit coupling", "program": "dft", "known_error": "In our tests on 54 crystals with direct gaps over 1.2 eV, it missed the refractive index measured below the gap by 3% on average, while Abbe numbers were about a quarter too high, and absorption near the edge was often only half the measured."}, "notes": ["If p, d or f levels of Sb form a band edge, spin–orbit coupling mixes them, which can brighten a weak or forbidden transition, though not one that parity forbids, and can shrink the spread between polarisations.", "The onsets share the error of HSE06's gap. In our tests on 31 oxides and halides of Zn, Cd, Ga, In, Ge, Sn or Sb, HSE06's gap was nearly always narrower than the measured one, by 0.55 eV on average.", "Coordinates of k are in the reciprocal axes of the conventional cell.", "The remaining notes are on the crystal's structure and ground state.", "The gap in r²SCAN is typically 20 to 30% too narrow, by our tests."], "values": {"refractive_index_at_long_wavelengths": 1.8, "electronic_permittivity": 3.23, "refractive_index_at_589_nm": 1.84, "refractive_index_at_589_nm_by_polarisation": {"at 40° from a": 1.76, "at 19° from c": 1.87, "along b": 1.89}, "birefringence_at_long_wavelengths": 0.116, "birefringence_at_589_nm": 0.133, "abbe_number": 26, "onset_of_direct_absorption_at_1_per_μm_eV": 4.89, "onset_above_band_gap_eV": 0.92, "onset_of_direct_absorption_at_10_per_μm_eV": 4.94, "direct_absorption_at_589_nm_per_μm": 0, "efficiency_of_an_ideal_solar_cell_0.5_μm_thick_by_direct_absorption_percent": 0.0}, "structure": {"cell": {"a": 6.42, "b": 4.056, "c": 7.772, "beta": 111.01}, "sites": [["Sr", "2e", 0.225, 0.25, 0.4557], ["Sb", "2e", 0.1766, 0.25, 0.9367], ["O", "2e", 0.0152, 0.25, 0.6752], ["O", "2e", 0.9462, 0.25, 0.0657], ["F", "2e", 0.5643, 0.25, 0.3882]], "relaxed_in": "r²SCAN", "starting_structure": "a calculated one from the Alexandria database"}, "ground_state": {"method": "r²SCAN", "program": "dft", "energy_above_hull_meV_per_atom": 59, "magnetic_order": "none"}, "notes_on_the_results": {"notes": ["Every transition is moved up by 0.69 eV, which makes the least direct gap 4.15 eV, as in HSE06. The band gap in HSE06 is 3.97 eV, and without phonons nothing is absorbed between the two.", "The transition across r²SCAN's least direct gap, at the zone-boundary point k = (0, 0, 0.5), is forbidden or nearly so: its Kane energy 2|p|²/m is under 0.01 eV. The first transition at that point whose mean Kane energy is 1 eV or more lies 0.90 eV higher.", "Direct absorption that is under 1 per μm, but can still matter in a thick piece, begins at the least direct gap of 4.15 eV.", "Some polarisation reaches 1 per μm at 4.76 eV, and at 4.91 eV all of them do, a spread of 0.15 eV. The first polarisation lies at 43° from a and the last nearly perpendicular to the ab plane, 41° apart.", "Up to 11 eV, the mean ε₂, smoothed, has 5 peaks, of which the lowest in energy and the most prominent are 3.7 at 5.4 eV, 3.0 at 6.8 eV, 3.0 at 7.8 eV and 3.3 at 10.0 eV."]}, "run_times": {"this_property": ["HSE06 single point with band energies (10 atoms, 45 k-points, bands at 4 k-points): 19 s on 16 vCPUs (AMD EPYC).", "r²SCAN single point with independent-particle optics, 2 runs (10 atoms, 96 k-points): 16 s (1 k-point for the optics, 29 empty bands) and 4.2 min (48 empty bands) on 4 vCPUs (AMD EPYC).", "Together these used 23 vCPU-minutes."]}}